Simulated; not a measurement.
{"formula": "Nd2Ru2O7", "space_group": "Fd-3m", "property": "orbital make-up of the electronic states", "method": {"name": "r²SCAN, with Löwdin's projections of the states", "program": "our DFT code", "known_error": "In our tests on 61 crystals, our DFT code and VASP agreed within 0.05 eV on a centre and 1 point on a share nine times in ten, but another choice of orbitals often changes a share by 10 to 60% of itself, and typically moves a centre by 0.1 eV, or by 0.3 for an early metal's d and 0.7 for a metal's p."}, "notes": ["Our DFT code projects the states on free atoms' orbitals, made orthogonal by Löwdin's method, and our own script averages over energy, so counts and shares are approximate.", "A shell's centre is the mean energy of the middle 80% of its filled states, over all its element's atoms, and its marks are the means around their 10% and 90% points. Its count includes its share of the bonds, so a formally empty shell has one too.", "What a shell has below the lowest energy that is counted, as in the 2s bands of N, O and F, is left out, so its count can be short.", "Energies are from the valence-band top, and states are counted down to −12 eV. A shell may have gaps between its marks, so its centre is a mean and needn't be a level. Weight in a distant band can pull a mark far out, and the centre too.", "The shares of the highest filled and the lowest empty state are means over any states that are degenerate with them. Those within 0.3 eV can differ, since a flatter band nearby can outweigh that state.", "The rest of the states lies in shells that aren't named, such as most elements' outer s, or in no orbital, as between the atoms. Most metals' empty p shells aren't projected on, so their neighbours' counts and shares take in part of that weight.", "The d shell of Nd is wide enough to take in part of the neighbours' states, so its weight in the filled states can be too high.", "The remaining notes are on the crystal's structure and ground state.", "Nd is calculated as trivalent, with its 4f electrons held in the core, so their moment and levels are left out. Its PAW file is pslibrary's, regenerated with an added f projector that was set by agreement with VASP.", "r²SCAN can choose the wrong magnetic order, or give one to a crystal that really has none."], "caution": "The crystal's structure or ground state is in some doubt; see the notes after the results.", "values": {"filled_shells": {"Nd 5d": {"electrons_per_atom": 1.2, "centre_eV": -4.56, "lower_mark_eV": -6.3, "upper_mark_eV": -2.5}, "Ru 4d": {"electrons_per_atom": 5.9, "centre_eV": -3.5, "lower_mark_eV": -6.8, "upper_mark_eV": -0.4}, "O 2p": {"electrons_per_atom": 4.9, "centre_eV": -4.13, "lower_mark_eV": -6.4, "upper_mark_eV": -2.1}}, "shares_within_0.3_eV_of_the_valence_band_top_percent": {"Ru 4d": 73, "O 2p": 23, "Nd 5d": 1, "the rest": 3}, "shares_within_0.3_eV_of_the_conduction_band_bottom_percent": {"Ru 4d": 77, "O 2p": 19, "Nd 5d": 2, "the rest": 3}, "shares_of_the_highest_filled_state_percent": {"Ru 4d": 74, "O 2p": 22, "Nd 5d": 1, "the rest": 2}, "shares_of_the_lowest_empty_state_percent": {"Ru 4d": 80, "O 2p": 16, "Nd 5d": 2, "the rest": 3}}, "structure": {"origin_choice": 2, "cell": {"a": 10.381}, "sites": [["Nd", "16c", 0, 0, 0], ["Ru", "16d", 0.5, 0.5, 0.5], ["O", "8a", 0.125, 0.125, 0.125], ["O", "48f", 0.4193, 0.125, 0.125]], "relaxed_in": "r²SCAN", "starting_structure": "a calculated one from the Materials Project"}, "ground_state": {"method": "r²SCAN", "program": "our DFT code", "energy_above_hull_meV_per_atom": 3, "magnetic_order_without_4f_moments": "antiferromagnetic", "kind_of_order_is_decided_in_this_method": false}, "notes_on_the_results": {"notes": ["The remaining notes are on the crystal's structure and ground state.", "The magnetic order is undecided, since the states that were compared may fill their orbitals differently.", "In its magnetic order, a distortion shifts atoms by up to 0.02 Å, which is averaged out in the structure that is given.", "Without a U, the gap in r²SCAN of a compound with moments on an open d shell can be several times too narrow.", "The ground state leaves out spin–orbit coupling, which is strong on Ru, and can change or remove the moments, and with them the order and any gap."]}, "run_times": {"this_property": ["Our DFT code, r²SCAN single point with density of states (44 atoms, 48 k-points, 384-point k-mesh for the density of states, spin-polarised): 3.1 min on 16 vCPUs (AMD EPYC)."]}}